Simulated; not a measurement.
{"formula": "FeRh9Pt2", "space_group": "P4/mmm", "property": "magnetocrystalline anisotropy and orbital moments", "method": {"name": "r²SCAN with spin–orbit coupling, in the projected form, by second variation, summed by tetrahedra", "program": "dft", "known_error": "On 20 ferromagnetic metals in our tests, given their measured structures and orders, it had the measured easy direction for 16 and the anisotropy constant within a factor of two for 10, but another order can reverse its sign. r²SCAN has no unique form for spins that can tilt. On 60 random magnets with small cells, in the DFT code but with smearing, older PAW data and coarser k-meshes, the spin–orbit part in its multicollinear form, which we trust less, differed from the projected form's by a median of 21%, and had the other sign for 6. In the projected form, second variation came within 10% of self-consistent runs for 56 of the 58 of those that had both."}, "notes": ["With so heavy an element, second variation can be a third off a self-consistent result.", "The anisotropy is for 0 K, and includes the dipolar energy. We haven't tested the orbital moments against measurements.", "An element's sites are numbered as they come in the structure.", "The remaining notes are on the crystal's structure and ground state.", "r²SCAN puts the magnetic metals Cr, Fe and Co too low in energy beside many of their compounds, so one that has been made can seem unstable, most of all where that element is among its competing phases.", "r²SCAN can give a metal moments that are too large, or that the real one lacks, and can choose the wrong order."], "structure": {"cell": {"a": 3.819, "c": 11.438}, "sites": [["Fe", "1a", 0, 0, 0], ["Rh", "1c", 0.5, 0.5, 0], ["Rh", "2e", 0, 0.5, 0.5], ["Rh", "2h", 0.5, 0.5, 0.3308], ["Rh", "4i", 0, 0.5, 0.1621], ["Pt", "2g", 0, 0, 0.334]], "relaxed_in": "r²SCAN", "starting_structure": "a calculated one from the Alexandria database"}, "values": {"anisotropy_constant_MJ_per_m3": -0.55, "anisotropy_energy_meV_per_magnetic_atom": -0.58, "easy_plane_at_right_angles_to": "c", "direction_is_clear_of_the_k_point_error": true, "field_that_turns_it_out_of_the_plane_T": 4.8, "spin_magnetisation_T": 0.29, "orbital_moments_μB": {"spins along c": {"Fe": 0.043, "Rh1": 0.016, "Rh2": 0.007, "Rh4": 0.012, "Pt": 0.006}, "spins along a": {"Fe": 0.049, "Rh1": 0.015, "Rh2": 0.008, "Rh4": 0.011, "Pt": 0.007}}}, "ground_state": {"method": "r²SCAN", "program": "dft", "energy_above_hull_meV_per_atom": 43, "magnetic_order": "ferromagnetic"}, "notes_on_the_results": {"notes": ["Spin–orbit coupling is added to the collinear state by second variation. In r²SCAN the spin moments within atomic spheres are Fe 3.39, Rh1 0.30, Rh2 −0.14, Rh4 0.22 μB. The magnetic atoms are taken to be those of Fe.", "The spins lie in the plane at right angles to c. Along c they cost 0.58 meV per magnetic atom more, so K = −0.55 MJ/m³, to within about 0.05 from the k-points and how they are summed.", "In meV per magnetic atom, the energy along a less that along c is made of −0.400 from spin–orbit coupling in second variation with smearing, −0.105 from removing the smearing and −0.073 from the dipolar fields between the atoms (without a sample's shape). Half the change in each element's spin–orbit energy is Fe −0.141, Rh −0.253, Pt +0.128. That splits what two elements cause together equally between them, and would add up to the first part if second order were exact. Here the shares add up to −0.266, which is far from it, so they are at best a rough guide to which element causes the anisotropy.", "Orbital moments are means over a site's atoms, projected on orthogonalised (Löwdin) atomic orbitals, in second variation, and positive where parallel to the atom's spin.", "As a magnet it has no easy axis, and so no magnetic hardness.", "The dipolar part is summed over the spin density of the run without spin–orbit coupling. It leaves out each atom's field on itself, taking an atom to be all the points that lie nearest to it.", "In its projected form, r²SCAN sees the spin density only along the direction that is being tested, so a tilt of the spins away from that direction has no exchange field.", "The finest k-mesh has 7,776 points. The directions' energies are summed on it by tetrahedra, which have no smearing but converge more slowly with the k-mesh. The density, the spin and orbital moments and the elements' shares have a Gaussian smearing of 0.1 eV. The PAW data and the cutoff, of 627 eV, are the defaults of the DFT code."]}, "run_times": {"this_property": ["r²SCAN single point (12 atoms, 288 k-points, spin-polarised): 35 s on 8 vCPUs (Intel Xeon).", "NumPy and SciPy, dipolar sum over the spin density: 6 s on 8 vCPUs (Intel Xeon).", "r²SCAN single point with force-theorem magnetic anisotropy, continued from the converged state, 2 runs (12 atoms, 288 k-points, spin-polarised): 3.9 min (2,304-point k-mesh for the non-self-consistent bands) and 8.0 min (7,776-point k-mesh for the non-self-consistent bands) on 8 vCPUs (Intel Xeon).", "Together these used 1.7 vCPU-hours."]}}